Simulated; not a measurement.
{"formula": "Y2RhPt", "space_group": "Amm2", "property": "relaxed structure and formation energy", "method": {"name": "r²SCAN", "program": "our DFT code", "known_error": "On alloys and other crystals with few anions or none in our tests, it missed measured formation enthalpies by 0.05 eV per atom and volumes by 1.5% on average. Its competing phases and elements may have used any of our builds. Put on one zero, their energies agreed within 0.13 meV per atom in nine of ten, but about one magnetic run in fifty ended in another state."}, "notes": ["A learned potential took the relaxation's first steps, and DFT finished it. No distortion of lower symmetry was looked for, except any that an order of spins or orbitals brings, so the crystal may be unstable against one.", "The values with spin–orbit coupling rest on a further run, with no atom moved. All the others leave it out. In our tests on six compounds, our DFT code and VASP differed by 0.01 eV per atom on average in the coupling's effect on the formation energy.", "The hull is built from a list of measured and predicted phases of these elements, in the same method. Most of those were relaxed by a learned potential and then loosely by DFT, which in a few left the potential's cell as it was.", "In our tests the cohesive energies of 22 transition metals missed by 0.4 eV per atom on average, and a compound carries its elements' errors in proportion.", "The states at the Fermi level are averaged over about 0.1 eV.", "A label such as Y1 counts that element's sites, in the structure's order.", "The formation energy is relative to hcp Y (ferromagnetic in r²SCAN, unlike the real metal; the moments lower that metal by about 40 meV per Y atom), fcc Rh and fcc Pt."], "caution": "Some of these results are doubtful; see the notes after them.", "values": {"formation_energy_eV_per_atom": -1.087, "energy_above_hull_meV_per_atom": 26, "cohesive_energy_eV_per_atom": 5.93, "band_gap_eV": 0.0, "states_at_fermi_level_per_eV_per_atom": 0.52, "unenhanced_sommerfeld_coefficient_mJ_per_K2_per_mol_of_atoms": 1.21, "density_g_per_cm3": 9.14, "volume_Å3_per_atom": 21.62, "magnetic_order": "none", "formation_energy_with_spin_orbit_eV_per_atom": -1.067, "band_gap_with_spin_orbit_eV": 0.0, "states_at_fermi_level_with_spin_orbit_per_eV_per_atom": 0.51, "dimensions_of_bonding": 3, "is_polar": true, "nearest_neighbours_Å": {"Rh–Pt": 2.81, "Y–Rh": 2.86}, "neighbours": {"Y1": "3 Rh (1 at 2.86 and 2 at 3.11 Å), 4 Pt at 2.93 Å and 6 Y (4 at 3.68 and 2 at 3.69 Å)", "Y2": "4 Rh at 2.91 Å, 3 Pt (1 at 2.94 and 2 at 3.05 Å) and 6 Y (4 at 3.68 and 2 at 3.69 Å)", "Rh": "2 Pt at 2.81 Å and 7 Y (1 at 2.86, 4 at 2.91 and 2 at 3.11 Å)", "Pt": "2 Rh at 2.81 Å and 7 Y (4 at 2.93, 1 at 2.94 and 2 at 3.05 Å)"}, "shortest_distances_of_other_pairs_Å": {"Rh–Rh": 3.81, "Pt–Pt": 3.81}, "lowest_mixture_of_other_formulas": [{"formula": "YPt", "space_group": "Pnma", "share_of_atoms": 0.5, "formation_energy_eV_per_atom": -1.351, "structure_is_from": "the Materials Project"}, {"formula": "YRh", "space_group": "Pm-3m", "share_of_atoms": 0.5, "formation_energy_eV_per_atom": -0.874, "structure_is_from": "the Materials Project"}], "energy_above_that_mixture_meV_per_atom": 26}, "structure": {"cell": {"a": 4.272, "b": 3.807, "c": 10.632}, "sites": [["Y", "2a", 0, 0, 0], ["Y", "2b", 0.5, 0, 0.2828], ["Rh", "2a", 0, 0, 0.731], ["Pt", "2b", 0.5, 0, 0.5591]], "relaxed_in": "r²SCAN", "before_relaxation": {"source": "a calculated one from the Alexandria database", "space_group": "Amm2", "cell": {"a": 4.349, "b": 3.8, "c": 10.642}, "sites": [["Y", "2a", 0, 0, 0], ["Y", "2b", 0.5, 0, 0.2823], ["Rh", "2a", 0, 0, 0.73], ["Pt", "2b", 0.5, 0, 0.5582]]}}, "notes_on_the_results": {"notes": ["Learned potentials relaxed some other structures of this formula and put them higher, and DFT didn't calculate them, so one may still be lower. The nearest is in space group Fm-3m, and is estimated to lie about 15 meV per atom higher.", "The relaxed crystal is itself among the listed phases, one from Alexandria.", "No lower state came from starting with parallel spins."]}, "run_times": {"relaxation_and_ground_state": ["The learned potential PET-MAD, first guess at the structure, which DFT may not use (4 atoms): 24 s on 4 vCPUs (AMD EPYC).", "Our DFT code, r²SCAN single point, 4 runs (4 atoms): from 9 s (420 k-points, light settings) to 16 s (420 k-points, spin-polarised, light settings) on 4 vCPUs (AMD EPYC), summing to 50 s.", "Our DFT code, r²SCAN relaxation (4 atoms, 420 k-points, 7 steps): 19 s on 4 vCPUs (AMD EPYC).", "Our DFT code, r²SCAN relaxation (4 atoms, 2,700 k-points, 5 steps): 20 s on 16 vCPUs (AMD EPYC).", "Our DFT code, r²SCAN single point with band energies (4 atoms, 480 k-points, bands at 418 k-points): 20 s on 4 vCPUs (AMD EPYC).", "Our DFT code, r²SCAN single point with density of states (4 atoms, 1,944 k-points): 36 s on 4 vCPUs (AMD EPYC).", "Our DFT code, r²SCAN+SOC single point with density of states (4 atoms, 1,944 k-points): 36 s on 16 vCPUs (AMD EPYC).", "Together these used 25 vCPU-minutes."]}}